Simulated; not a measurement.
{"material": "amorphous Ge₂₃Sb₁₂Te₅₆Se₉", "family": "infrared chalcogenide glasses", "design": {"base": "Te", "second": "Sb", "second_percent": 12, "third": "Ge", "third_percent": 23, "fourth": "Se", "fourth_percent": 9}, "nominal_atomic_percent": {"Ge": 23.0, "Sb": 12.0, "Se": 9.0, "Te": 56.0}, "method": "One cell of this glass, which learned potentials quenched from the melt and DFT then relaxed. One cell's values scatter about the glass's. The melts were cooled under a load, which was chosen to bring six trial glasses near their measured densities. So fast a quench leaves more disorder than a real glass has, and the composition may really crystallise or unmix. VASP then calculated the cells in r²SCAN+rVV10 at one k-point, without spin. A cell counts as relaxed if no force is over 0.15 eV/Å. A learned potential proposes how the ions follow a strain or a field, and directions in which it slides are pinned. That can leave one cell's modulus a fifth too high. The moduli are Voigt's averages, an upper bound. Neighbours are counted within 0.4 Å of the sum of their covalent radii but not across four-membered rings, and their means are over the atoms. The mean bond length averages each kind of bond's median. The formation energy is from the elements' crystals and molecules, whose runs had their own cutoff and k-meshes, with no correction. The electrons' responses are plain r²SCAN's. The spectrum is of independent electrons on a finer mesh, with the empty bands raised by HSE06's shift. Tauc's line is fitted where α is 100,000 to 400,000 per cm. The index is at 1550 nm, from that spectrum alone. The index leaves out the defects' absorption, below the Tauc gap or under 0.25 eV in r²SCAN. A nearly gapless cell's index can be a fifth from the others'.", "check_against_measurements": {"summary": "Against measurements on chalcogenide films and glasses, this method's mean error, and its root-mean-square error in a change, were: density 3% low and 4% (32 cases, and 1 with no value); Young's modulus 14% low and 20% (32 cases); index 7% high and 11% (18 cases); dielectric constant κ 4% high and 24% (8 cases, and 2 with no value); Tauc gap 22% low and 29% (27 cases). Over amorphous materials of all sorts, they were 1% high and 2% for 50 bond lengths, and 1% high and 13% for 53 coordination numbers. Between like materials the Tauc gap did no better than predicting no change. There were too few cases to judge dielectric constant κ. No formation energy or thermal conductivity was compared.", "properties": {"density": {"bar": "met", "least_change_taken_as_resolved": "10%"}, "Young's modulus": {"bar": "missed, with an error in a change of 20%, against a bar of 13% and 44% for predicting no change", "least_change_taken_as_resolved": "22%"}, "refractive index": {"bar": "missed, with an error in a change of 11%, against a bar of 3.5% and 22% for predicting no change", "least_change_taken_as_resolved": "13%"}, "mean bond length": {"bar": "missed, with an error in a change of 2.7% among films, against a bar of 2% and 22% for predicting no change", "least_change_taken_as_resolved": "4%"}, "mean coordination number": {"bar": "missed, with an error in a change of 13% (15% among films), against a bar of 10% and 69% for predicting no change", "least_change_taken_as_resolved": "17%"}}, "failed": {"Tauc gap, between like materials": "an error in a change of 29%, against a bar of 9% and 24% for predicting no change"}}, "atoms_in_the_cell": {"Ge": 23, "Sb": 12, "Se": 9, "Te": 56}, "density_g_per_cm3": 5.499, "youngs_modulus_gpa": 22.893, "mean_coordination": 2.62, "mean_bond_length_angstrom": 2.699, "formation_energy_ev_per_atom": 0.004, "bulk_modulus_gpa": 18.695, "shear_modulus_gpa": 8.833, "failures": [], "structure_from_the_learned_potential": {"cubic_cell_side_angstrom": 14.775, "positions_angstrom": {"Ge": [[3.394, 7.76, 0.484], [2.111, 2.261, 11.721], [13.257, 3.386, 12.823], [14.715, 9.469, 1.196], [5.582, 5.448, 2.611], [6.41, 5.481, 9.967], [11.327, 9.182, 7.979], [1.16, 13.199, 6.137], [7.262, 7.007, 0.371], [1.078, 11.37, 7.804], [7.322, 13.049, 7.467], [8.009, 11.034, 3.108], [0.306, 8.994, 7.354], [6.635, 12.674, 10.992], [2.347, 1.637, 4.827], [8.251, 1.307, 6.065], [9.593, 4.603, 13.093], [8.444, 3.451, 2.331], [1.32, 14.598, 2.867], [8.282, 6.93, 7.4], [13.068, 1.81, 10.886], [8.534, 12.857, 14.426], [8.386, 14.574, 2.862]], "Sb": [[4.856, 2.204, 1.273], [1.979, 6.106, 10.258], [10.736, 11.862, 10.97], [11.047, 7.189, 4.74], [1.334, 2.841, 8.071], [8.877, 1.819, 9.803], [10.537, 4.104, 8.971], [11.453, 11.84, 2.322], [6.626, 9.071, 12.022], [3.681, 13.566, 14.59], [4.923, 9.195, 8.405], [1.139, 5.125, 4.65]], "Se": [[8.59, 6.705, 9.742], [2.636, 0.177, 6.809], [5.059, 11.234, 12.07], [0.323, 7.2, 0.673], [6.948, 12.5, 1.453], [5.033, 7.105, 11.342], [0.126, 5.073, 8.805], [7.514, 14.16, 12.7], [4.113, 14.618, 2.188]], "Te": [[7.505, 3.571, 11.935], [5.513, 5.1, 14.752], [13.492, 9.518, 3.541], [3.679, 3.155, 9.864], [11.257, 9.083, 10.577], [14.468, 2.449, 1.939], [0.885, 13.464, 0.402], [9.62, 12.479, 4.566], [9.187, 7.159, 13.441], [5.748, 3.155, 3.848], [9.076, 9.274, 6.623], [10.552, 14.1, 0.73], [3.278, 3.895, 6.222], [1.889, 4.256, 2.05], [1.981, 12.24, 3.92], [7.513, 1.493, 0.66], [8.047, 11.103, 9.483], [12.654, 5.162, 3.44], [1.011, 4.416, 12.732], [0.54, 0.414, 10.688], [12.281, 11.387, 6.968], [9.936, 1.919, 4.113], [2.628, 7.635, 7.675], [1.098, 8.931, 4.807], [3.67, 7.098, 3.145], [4.844, 11.131, 6.303], [13.208, 14.254, 3.21], [12.548, 7.028, 7.124], [5.757, 6.796, 6.981], [11.667, 5.149, 11.499], [4.117, 1.077, 12.962], [14.667, 7.965, 10.783], [9.717, 14.608, 7.637], [7.122, 3.086, 7.571], [14.58, 2.695, 5.317], [7.864, 6.767, 2.882], [1.37, 9.37, 12.649], [10.943, 0.553, 11.725], [6.111, 9.622, 4.248], [9.335, 5.12, 5.821], [9.414, 10.726, 13.256], [12.675, 10.256, 14.47], [10.633, 3.614, 0.471], [5.86, 14.477, 9.322], [5.867, 9.18, 0.091], [13.491, 14.257, 5.924], [6.35, 14.725, 4.953], [1.231, 11.936, 11.645], [2.406, 10.317, 1.092], [12.622, 2.308, 8.379], [14.417, 1.119, 14.325], [9.663, 9.519, 1.854], [13.014, 12.5, 12.882], [12.708, 6.099, 0.829], [13.795, 12.12, 9.229], [3.084, 11.806, 9.356]]}}, "structure_relaxed_by_dft": {"cubic_cell_side_angstrom": 14.915, "positions_angstrom": {"Ge": [[3.352, 7.766, 0.36], [2.232, 2.346, 11.693], [13.648, 3.493, 12.569], [14.857, 9.504, 1.024], [5.545, 5.272, 2.719], [6.542, 5.603, 10.061], [11.532, 9.336, 8.126], [1.266, 13.524, 6.304], [7.221, 6.94, 0.427], [1.157, 11.663, 7.949], [7.284, 13.048, 7.648], [8.067, 11.071, 3.148], [0.323, 9.43, 7.164], [6.622, 12.673, 11.204], [2.611, 1.856, 4.706], [8.493, 1.232, 6.224], [9.683, 4.612, 13.302], [8.539, 3.415, 2.34], [0.822, 0.133, 2.825], [8.396, 7.123, 7.554], [13.315, 2.037, 10.557], [8.547, 12.85, 14.634], [8.493, 14.683, 2.905]], "Sb": [[4.963, 2.005, 1.293], [2.026, 6.299, 10.062], [10.657, 11.979, 11.209], [11.294, 7.306, 4.961], [1.717, 2.84, 8.094], [9.083, 1.202, 10.231], [10.024, 3.764, 9.339], [11.562, 11.796, 2.366], [6.603, 9.077, 12.168], [3.327, 13.664, 14.718], [4.925, 9.269, 8.462], [1.044, 5.257, 4.792]], "Se": [[8.633, 6.982, 9.911], [2.931, 0.274, 6.694], [5.063, 11.247, 12.342], [0.204, 7.223, 0.475], [6.951, 12.527, 1.511], [5.023, 7.149, 11.4], [0.242, 4.953, 8.775], [7.575, 14.157, 12.886], [4.122, 14.6, 2.129]], "Te": [[7.647, 3.679, 11.972], [5.57, 4.981, 0.031], [13.837, 9.539, 3.492], [3.948, 3.232, 9.944], [11.475, 9.308, 10.747], [14.637, 2.534, 1.901], [0.561, 13.723, 0.488], [9.684, 12.545, 4.587], [9.259, 7.139, 13.759], [5.85, 2.782, 3.933], [9.265, 9.46, 6.778], [10.547, 14.135, 0.857], [3.402, 4.125, 6.169], [1.972, 4.535, 2.202], [1.951, 12.541, 4.0], [7.666, 1.476, 0.599], [7.979, 11.078, 9.657], [12.757, 5.226, 3.584], [1.187, 4.569, 12.689], [0.62, 0.578, 10.504], [12.551, 11.505, 7.042], [10.058, 1.849, 4.154], [2.581, 7.871, 7.529], [1.43, 9.834, 4.673], [3.619, 7.093, 3.042], [4.944, 11.184, 6.314], [13.183, 14.371, 3.461], [12.734, 7.103, 7.411], [5.871, 6.929, 7.05], [11.758, 5.193, 11.737], [4.038, 1.015, 13.092], [14.736, 8.028, 10.583], [9.83, 14.551, 7.841], [7.494, 3.104, 7.756], [14.878, 2.703, 5.341], [7.816, 6.748, 2.948], [1.116, 9.423, 12.594], [11.424, 0.675, 11.802], [6.32, 9.544, 4.389], [9.508, 5.322, 5.961], [9.391, 10.719, 13.434], [12.72, 10.309, 14.556], [10.721, 3.503, 0.484], [5.831, 14.449, 9.506], [5.835, 9.129, 0.085], [13.714, 14.529, 6.163], [6.487, 14.811, 5.241], [1.182, 12.065, 11.753], [2.403, 10.352, 0.865], [12.437, 2.739, 8.193], [14.248, 1.428, 14.268], [9.747, 9.554, 1.878], [12.921, 12.656, 13.045], [12.789, 6.002, 0.922], [13.957, 12.242, 9.396], [3.094, 11.919, 9.611]]}}, "run_times": ["melt and quench on a learned NEP in LAMMPS, and an anneal on PET-MAD-S 1.6, 6 runs (100 atoms): 937 to 1,016 s each on 4 vCPUs (AMD EPYC).", "r²SCAN+rVV10 relaxation in VASP, 6 runs (100 atoms): 658 to 2,277 s each on 16 vCPUs (AMD EPYC).", "r²SCAN response to a field in VASP, 4 runs (100 atoms): 2,252 to 5,198 s each on 16 vCPUs (AMD EPYC, Intel Xeon).", "r²SCAN+rVV10 force constants in VASP, 4 runs (100 atoms): 640 to 1,099 s each on 16 vCPUs (AMD EPYC, Intel Xeon).", "r²SCAN+rVV10 elastic constants in VASP, 6 runs (100 atoms): 1,075 to 2,416 s each on 16 vCPUs (AMD EPYC, Intel Xeon).", "HSE06 levels in VASP, 4 runs (100 atoms): 202 to 285 s each on 16 vCPUs (AMD EPYC, Intel Xeon).", "r²SCAN optical spectrum in VASP, 4 runs (100 atoms): 668 to 1,116 s each on 16 vCPUs (AMD EPYC, Intel Xeon)."]}